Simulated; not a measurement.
{"formula": "Y4Ti3SnO14", "space_group": "R-3m", "property": "electronic permittivity and Born charges", "method": {"name": "HSE06 perturbation theory, with the ions held, on the structure from r²SCAN", "program": "dft", "known_error": "In our tests of HSE06 on 19 crystals without moments, the electronic permittivity was typically 2% from the measured one, and at worst 35% too low."}, "notes": ["The indices and the reflectance, at normal incidence, hold well below the gap and above the vibrations, and the polarisability is by Clausius and Mossotti's relation. A single permittivity is a mean over directions, and the single index and the reflectance follow from the mean electronic permittivity. The principal indices are listed lowest first, and the birefringence is their spread.", "Tensors have x along a and y in the plane of a and b, and a Born tensor is that of the atom at its site's listed position, with a row for each direction of the field. An element's sites are numbered in the structure's order.", "The values leave out spin–orbit coupling.", "The remaining notes are on the crystal's structure and ground state.", "In a wide-gap oxide of Ti, V, Nb, Ta, Mo or W, the gap in r²SCAN is typically 0 to 15% below the measured edge of absorption, by our tests."], "caution": "Some of these results are doubtful; see the notes after them.", "structure": {"cell": {"a": 7.197, "c": 17.6}, "sites": [["Y", "3a", 0, 0, 0], ["Y", "9d", 0.5, 0, 0.5], ["Ti", "9e", 0.5, 0, 0], ["Sn", "3b", 0, 0, 0.5], ["O", "6c", 0, 0, 0.1241], ["O", "18h", 0.1353, 0.8647, 0.69], ["O", "18h", 0.1437, 0.8563, 0.4439]], "relaxed_in": "r²SCAN", "starting_structure": "a calculated one from the Materials Project"}, "values": {"electronic_permittivity": 4.56, "refractive_index": 2.14, "principal_refractive_indices": [2.101, 2.152, 2.152], "birefringence": 0.051, "reflectance_below_the_gap": 0.131, "electronic_polarisability_Å3_per_formula_unit": 34.1, "electronic_permittivity_tensor": [[4.63, 0, 0], [0, 4.63, 0], [0, 0, 4.41]], "born_charges_e": [{"site": "Y1", "mean": 3.9, "tensor": [[3.88, 0, 0], [0, 3.88, 0], [0, 0, 3.95]]}, {"site": "Y2", "mean": 3.89, "tensor": [[3.69, 0, 0], [0, 4.0, 0.1], [0, 0.15, 3.96]]}, {"site": "Ti", "mean": 6.09, "tensor": [[6.48, 0, 0], [0, 6.12, 0.77], [0, 0.32, 5.66]]}, {"site": "Sn", "mean": 4.53, "tensor": [[4.54, 0, 0], [0, 4.54, 0], [0, 0, 4.52]]}, {"site": "O1", "mean": -2.62, "tensor": [[-2.57, 0, 0], [0, -2.57, 0], [0, 0, -2.71]]}, {"site": "O2", "mean": -2.93, "tensor": [[-2.83, -1.12, -0.16], [-1.12, -4.12, 0.09], [-0.21, 0.12, -1.83]]}, {"site": "O3", "mean": -2.59, "tensor": [[-2.24, 0.17, 0.34], [0.17, -2.05, -0.2], [0.32, -0.18, -3.49]]}]}, "ground_state": {"method": "r²SCAN", "program": "dft", "energy_above_hull_meV_per_atom": 10, "magnetic_order": "none"}, "notes_on_the_results": {"notes": ["The structure's stability wasn't tested in HSE06. In r²SCAN a vibration at Γ is imaginary, at 62i cm⁻¹."]}, "run_times": {"this_property": ["HSE06 single point (22 atoms, 2×2×2 k-mesh): 9 s on 16 vCPUs (AMD EPYC).", "HSE06 DFPT permittivity and Born charges with their ground state (22 atoms, 2×2×2 k-mesh, further k-points of its own for the field's response): 81 s on 16 vCPUs (AMD EPYC).", "Together these used 24 vCPU-minutes."]}}